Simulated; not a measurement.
{"formula": "Cu2ZnSiTeS3", "space_group": "Cm", "property": "shifts of the vibrations at Γ with pressure", "method": {"name": "harmonic modes at Γ, from force constants by perturbation theory in r²SCAN, in cells with 2% less and more volume, with the shape and atoms relaxed", "program": "The DFT code, with our own scripts for the modes and their slopes", "known_error": "In our tests on 14 insulators without moments, half of 62 measured slopes, all under 10 cm⁻¹ per GPa, were met within 0.4, and nine in ten within 1.1."}, "notes": ["A Grüneisen parameter is −d ln ν/d ln V, and a slope is that times the frequency over the bulk modulus, both at zero pressure and 0 K.", "In our tests, two codes' Grüneisen parameters differed by up to 0.15 for lines above 170 cm⁻¹, and mostly by up to 0.4 for those from 90 to 150, and none under 90 was compared. For a line near 90 cm⁻¹ that pressure softens fast, they were −5.9 and −4.4.", "Polar modes are taken at their transverse frequencies.", "The cell's angles change too, so the axes' changes needn't add up to the volume's.", "The values leave out spin–orbit coupling.", "The remaining notes are on the crystal's structure and ground state.", "r²SCAN puts Cu's and Ag's filled d levels too high, so such a compound's gap is typically 0.6 to 1.1 eV too narrow, and can close."], "values": {"highest_mode_slope_cm-1_per_GPa": 7.8, "highest_mode_gruneisen_parameter": 1.24, "least_gruneisen_parameter_of_modes_from_50_cm-1": -0.5, "modes": [{"frequency_cm-1": 73, "symmetry": "A′", "allowed_in": "Raman and infrared", "gruneisen_parameter": -0.5, "slope_cm-1_per_GPa": -0.5, "kinetic_energy_and_motion": "Cu 49%, Zn 21%, Te 20%"}, {"frequency_cm-1": 76, "symmetry": "A″", "allowed_in": "Raman and infrared", "gruneisen_parameter": -0.2, "slope_cm-1_per_GPa": -0.2, "kinetic_energy_and_motion": "Zn 49%, Cu 23%"}, {"frequency_cm-1": 86, "symmetry": "A″", "allowed_in": "Raman and infrared", "gruneisen_parameter": 1.4, "slope_cm-1_per_GPa": 1.6, "kinetic_energy_and_motion": "Cu 85%"}, {"frequency_cm-1": 99, "symmetry": "A′", "allowed_in": "Raman and infrared", "gruneisen_parameter": 0.8, "slope_cm-1_per_GPa": 1.1, "kinetic_energy_and_motion": "Cu 60%, Te 26%"}, {"frequency_cm-1": 113, "symmetry": "A′", "allowed_in": "Raman and infrared", "gruneisen_parameter": 0.8, "slope_cm-1_per_GPa": 1.2, "kinetic_energy_and_motion": "Zn 58%, Cu 17%"}, {"frequency_cm-1": 115, "symmetry": "A″", "allowed_in": "Raman and infrared", "gruneisen_parameter": 1.8, "slope_cm-1_per_GPa": 2.7, "kinetic_energy_and_motion": "Cu 86%"}, {"frequency_cm-1": 149, "symmetry": "A′", "allowed_in": "Raman and infrared", "gruneisen_parameter": 1.6, "slope_cm-1_per_GPa": 3.1, "kinetic_energy_and_motion": "Cu 66%, Te 27%"}, {"frequency_cm-1": 168, "symmetry": "A″", "allowed_in": "Raman and infrared", "gruneisen_parameter": 1.9, "slope_cm-1_per_GPa": 4.2, "kinetic_energy_and_motion": "Cu 50%, Te 34%"}, {"frequency_cm-1": 186, "symmetry": "A′", "allowed_in": "Raman and infrared", "gruneisen_parameter": 1.52, "slope_cm-1_per_GPa": 3.7, "kinetic_energy_and_motion": "Zn 54%, Te 25%"}, {"frequency_cm-1": 194, "symmetry": "A″", "allowed_in": "Raman and infrared", "gruneisen_parameter": 1.81, "slope_cm-1_per_GPa": 4.6, "kinetic_energy_and_motion": "S 34%, Zn 20%, Te 19%"}, {"frequency_cm-1": 201, "symmetry": "A′", "allowed_in": "Raman and infrared", "gruneisen_parameter": 1.91, "slope_cm-1_per_GPa": 5.0, "kinetic_energy_and_motion": "S 34%, Cu 23%, Te 22%"}, {"frequency_cm-1": 257, "symmetry": "A′", "allowed_in": "Raman and infrared", "gruneisen_parameter": 2.36, "slope_cm-1_per_GPa": 8.0, "kinetic_energy_and_motion": "S 72%, Cu 15%; stretches Cu–S"}, {"frequency_cm-1": 261, "symmetry": "A″", "allowed_in": "Raman and infrared", "gruneisen_parameter": 1.63, "slope_cm-1_per_GPa": 5.6, "kinetic_energy_and_motion": "S 93%; stretches Cu–S"}, {"frequency_cm-1": 269, "symmetry": "A″", "allowed_in": "Raman and infrared", "gruneisen_parameter": 1.85, "slope_cm-1_per_GPa": 6.5, "kinetic_energy_and_motion": "S 85%"}, {"frequency_cm-1": 289, "symmetry": "A′", "allowed_in": "Raman and infrared", "gruneisen_parameter": 1.61, "slope_cm-1_per_GPa": 6.1, "kinetic_energy_and_motion": "S 76%"}, {"frequency_cm-1": 295, "symmetry": "A′", "allowed_in": "Raman and infrared", "gruneisen_parameter": 1.47, "slope_cm-1_per_GPa": 5.7, "kinetic_energy_and_motion": "S 90%"}, {"frequency_cm-1": 303, "symmetry": "A″", "allowed_in": "Raman and infrared", "gruneisen_parameter": 1.76, "slope_cm-1_per_GPa": 7.0, "kinetic_energy_and_motion": "S 91%; stretches Cu–S"}, {"frequency_cm-1": 324, "symmetry": "A′", "allowed_in": "Raman and infrared", "gruneisen_parameter": 1.24, "slope_cm-1_per_GPa": 5.2, "kinetic_energy_and_motion": "S 81%"}, {"frequency_cm-1": 418, "symmetry": "A′", "allowed_in": "Raman and infrared", "gruneisen_parameter": 1.08, "slope_cm-1_per_GPa": 5.9, "kinetic_energy_and_motion": "Si 65%, S 32%"}, {"frequency_cm-1": 443, "symmetry": "A″", "allowed_in": "Raman and infrared", "gruneisen_parameter": 1.19, "slope_cm-1_per_GPa": 6.9, "kinetic_energy_and_motion": "Si 60%, S 39%; stretches Si–S"}, {"frequency_cm-1": 478, "symmetry": "A′", "allowed_in": "Raman and infrared", "gruneisen_parameter": 1.24, "slope_cm-1_per_GPa": 7.8, "kinetic_energy_and_motion": "Si 62%, S 38%; stretches Si–S"}], "bulk_modulus_GPa": 76, "percent_change_of_axes_for_1_percent_of_volume": {"a": 0.31, "b": 0.38, "c": 0.3}}, "structure": {"cell": {"a": 7.723, "b": 7.565, "c": 6.612, "beta": 124.77}, "sites": [["Cu", "4b", 0, 0.2187, 0], ["Zn", "2a", 0.4912, 0, 0.46], ["Si", "2a", 0.9632, 0, 0.4617], ["Te", "2a", 0.3554, 0, 0.7403], ["S", "2a", 0.8618, 0, 0.7052], ["S", "4b", 0.3581, 0.2681, 0.2246]], "relaxed_in": "r²SCAN", "starting_structure": "a calculated one from the Open Quantum Materials Database"}, "ground_state": {"method": "r²SCAN", "program": "dft", "energy_above_hull_meV_per_atom": 50, "magnetic_order": "none"}, "notes_on_the_results": {"notes": ["A separate calculation of its harmonic spectrum, by frozen waves, found no imaginary mode at its own wavevectors."]}, "run_times": {"this_property": ["r²SCAN relaxation in a fixed cell, 7 runs (8 atoms, 245 k-points): from 14 s (3 steps) to 23 s (6 steps) on 16 vCPUs (AMD EPYC), summing to 2.2 min.", "r²SCAN DFPT Γ-point phonons with their ground state, 3 runs (8 atoms, 128 k-points): 21 to 37 s each on 16 vCPUs, summing to 93 s.", "Together these used 60 vCPU-minutes."]}}